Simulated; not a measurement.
{"formula": "CsMo3Se3", "space_group": "P6_3/m", "property": "plasma frequency and Fermi velocity", "method": {"name": "r²SCAN+rVV10", "program": "The DFT code and BoltzTraP2 26.3.1", "known_error": "In our tests on 28 metals, its plasma frequencies missed the measured ones by 13% in the median and were mostly too high, most of all in the magnets Fe and FeSn, at 1.7 and 2.6 times the measured."}, "caution": "Some of these results are doubtful; see the notes after them.", "structure": {"cell": {"a": 9.565, "c": 4.482}, "sites": [["Cs", "2c", "1/3", "2/3", 0.25], ["Mo", "6h", 0.0244, 0.1698, 0.25], ["Se", "6h", 0.3395, 0.2891, 0.25]], "relaxed_in": "r²SCAN+rVV10", "starting_structure": "a calculated one from the Materials Project"}, "values": {"plasma_frequency_eV": null, "rms_fermi_velocity_1e5_m_per_s": null, "resistivity_times_mean_free_path_1e-16_ohm_m2": null}, "ground_state": {"method": "r²SCAN+rVV10", "program": "dft", "energy_above_hull_meV_per_atom": 0, "magnetic_order": "none"}, "notes_on_the_results": {"notes": ["The sums over the Fermi surface are at 300 K, without spin–orbit coupling. The plasma frequency is Drude's, unscreened. All electrons are taken to have one mean free path λ, which isn't calculated. Correlations that make electrons heavier are left out. The figures below failed a check, so they are only a guide, and aren't given as values.", "The plasma frequency is 0.01 eV in the ab plane and 2.95 along c, with a root mean square of 1.71. The root-mean-square velocity is 8.07 × 10⁵ m/s. On their own k-mesh, these sums have 0.043 states per eV and atom at the Fermi level.", "The resistivity times λ is 96000 × 10⁻¹⁶ Ω m² in the ab plane and 54.8 along c, with a harmonic mean of 164. A product of over 999 isn't given as a value, since it is only rough, and the k-mesh's noise can make it far too low.", "With under 0.02 states per eV and atom at the Fermi level the sums are unsure, since the k-meshes may miss or misjudge such small pockets of carriers. The valence and conduction bands overlap by next to nothing, if at all, so the number of carriers depends strongly on the temperature.", "These figures aren't quite converged: between the two densest k-meshes that were used, the lowest, the middle and the highest plasma frequency differ by 0.00, 0.00 and 0.14 eV, and their root mean square by 5%.", "A plasma frequency under 0.2 eV may be mostly the k-mesh's noise.", "These figures fail our check of the slopes at some points, where the interpolated ones are about 8% too shallow.", "The remaining notes are on the crystal's structure and ground state.", "The ground state's bands, in r²SCAN+rVV10, touch or overlap only slightly, and that functional can close a real gap."]}, "run_times": {"this_property": ["r²SCAN+rVV10 single point with band energies, 22 runs (14 atoms, 112 k-points): from 11 s (bands at 30 k-points) to 1.7 min (bands at 1,338 k-points) on 16 vCPUs, summing to 22 min.", "BoltzTraP2, band interpolation and Boltzmann transport, 5 runs (14 atoms, 3 bands): from 2 s (30 irreducible k-points) to 8 s (1,281 irreducible k-points) on 4 vCPUs (AMD EPYC), summing to 20 s.", "BoltzTraP2, band interpolation and Boltzmann transport, 2 runs (14 atoms, 3 bands): 50 s (3,690 irreducible k-points) and 8.8 min (10,710 irreducible k-points) on 32 vCPUs.", "Together these used 11 vCPU-hours."]}}